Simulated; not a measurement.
{"formula": "Ga2S3", "space_group": "Cc", "property": "the optical frequencies, with the atoms that move in each", "method": {"name": "lattice dynamics at Γ, starting from the crystal as relaxed in SCAN", "program": "VASP 6.6.1", "run_in": "SCAN", "as_run": ["VASP calculated the vibrations at Γ from displacements in SCAN, for the relaxed crystal."], "in_general": "The harmonic frequencies at the zone centre of the primitive cell are calculated in the ground state's own method and magnetic order, for a metal or an insulator. They leave out the longitudinal shift, anharmonicity and the rest of the zone, so they can't show that a crystal is stable. Against 15 or more crystals' measurements, r²SCAN's and HSE06's highest frequency was typically 2 or 3% off, more if soft. Our DFT code gives the force constants, or VASP the forces on displaced atoms, from which our own scripts take them. The scripts impose the crystal's symmetry and the acoustic sum rule, and find the modes."}, "notes": ["VASP calculated the vibrations at Γ from displacements in SCAN, for the relaxed crystal."], "structure": {"cell": {"a": 11.21, "b": 6.45, "c": 7.051, "beta": 121.1}, "sites": [["Ga", "4a", 0, 0.0668, 0], ["Ga", "4a", 0.1579, 0.4031, 0.4899], ["S", "4a", 0.0285, 0.4133, 0.1067], ["S", "4a", 0.2025, 0.0891, 0.6327], ["S", "4a", 0.3626, 0.412, 0.1162]], "relaxed_in": "SCAN", "starting_structure": "a measured one from the Crystallography Open Database"}, "values": {"lowest_optical_vibration_at_Γ_in_cm⁻¹": 74, "highest_vibration_at_Γ_without_the_longitudinal_shift_in_cm⁻¹": 405}, "notes_on_the_results": {"notes": ["Optical vibrations at Γ in cm⁻¹, each with the element that has the largest share of its kinetic energy: 74 (56% Ga), 83 (64% Ga), 88 (68% S), 101 (71% Ga), 115 (62% S), 116 (77% Ga), 143 (56% Ga), 147 (68% Ga), 148 (52% Ga), 159 (63% Ga), 174 (52% S), 228 (86% S), 265 (59% Ga), 276 (53% S), 283 (54% S), 303 (72% S), 319 (80% S), 326 (83% S), 327 (80% S), 330 (80% S), 346 (96% S), 348 (88% S), 349 (94% S), 384 (69% S), 384 (65% S), 404 (79% S), 405 (79% S). In a polar crystal these are the transverse frequencies.", "Each element's frequency in cm⁻¹, if one of its atoms moved in every primitive cell, all in step, with the other atoms held, as a root mean square over sites and directions: Ga 208 and S 282. The root mean square of all the frequencies at Γ, with the three acoustic ones as zero, is 255 cm⁻¹."]}, "run_times": {"this_calculation": ["VASP, SCAN forces in one displaced cell for Γ phonons, 30 runs (10 atoms, 72 k-points): 4.9 to 67 min each on 16 vCPUs, summing to 13 h."]}}